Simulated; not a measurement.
{"material": "amorphous Sb₅₆Ge₈S₃₆", "nominal_atomic_percent": {"Ge": 8.0, "S": 36.0, "Sb": 56.0}, "how_its_cells_were_made": "A learned potential (a NEP) cooled 6 melts of about 100 atoms (starting temperature 1200 K) at 0.7 K/ps, under 0.3 GPa, and another, PET-MAD, annealed them. VASP, in r²SCAN+rVV10 without spin, then relaxed each glass's atoms and volume at 0 K. The melts were cooled under a load, which was chosen to bring six trial glasses near their measured densities. So fast a quench leaves more disorder than a real glass has, and the composition may really crystallise or unmix.", "cell": "Number 3 of 6. One cell's values scatter about the glass's.", "atoms_in_the_cell": {"Ge": 8, "S": 36, "Sb": 56}, "structure": {"method": "A learned potential's quench, last relaxed in r²SCAN+rVV10 by our DFT code.", "cubic_cell_side_angstrom": 14.28, "positions_angstrom": {"Ge": [[8.05, 11.06, 2.82], [12.37, 7.51, 11.91], [8.9, 12.52, 9.51], [5.32, 3.23, 2.51], [5.49, 1.48, 6.32], [11.26, 0.32, 0.16], [12.73, 3.05, 2.27], [13.48, 6.22, 3.5]], "S": [[13.2, 2.61, 4.39], [7.37, 11.94, 11.01], [6.35, 11.53, 1.49], [0.13, 13.39, 6.51], [11.82, 9.52, 11.18], [9.89, 12.17, 2.04], [10.72, 13.05, 10.61], [7.99, 12.22, 4.79], [11.39, 2.35, 7.53], [12.32, 5.2, 1.81], [8.75, 3.7, 9.87], [8.44, 0.23, 8.53], [5.09, 9.86, 12.59], [7.56, 2.24, 5.61], [13.86, 7.64, 13.58], [4.94, 2.94, 9.98], [12.37, 1.07, 12.6], [9.72, 10.97, 8.14], [1.69, 9.49, 10.42], [10.83, 2.08, 1.54], [0.06, 12.09, 12.28], [6.72, 2.61, 0.9], [13.67, 0.66, 9.42], [5.96, 12.23, 7.64], [9.1, 7.55, 7.14], [8.3, 1.35, 12.29], [10.54, 6.34, 12.43], [13.44, 6.52, 10.21], [3.62, 12.57, 11.77], [11.06, 14.19, 5.13], [12.78, 13.22, 1.16], [0.32, 2.43, 1.26], [6.78, 8.95, 9.13], [2.99, 0.12, 8.39], [13.17, 11.08, 8.78], [8.79, 4.75, 3.15]], "Sb": [[8.03, 5.47, 0.92], [2.12, 2.13, 12.42], [13.54, 9.9, 0.21], [5.72, 0.27, 8.75], [5.14, 7.6, 5.86], [0.95, 1.2, 7.5], [11.93, 3.51, 12.76], [4.91, 10.14, 4.3], [4.69, 6.62, 9.89], [8.57, 9.5, 13.67], [4.11, 0.3, 0.43], [5.42, 10.97, 9.74], [2.58, 7.21, 4.72], [3.86, 3.61, 6.32], [6.72, 4.34, 4.53], [1.27, 13.03, 3.6], [1.55, 13.5, 10.64], [4.3, 3.98, 13.1], [8.65, 8.6, 3.57], [11.48, 8.28, 6.93], [9.9, 7.68, 1.14], [0.94, 7.96, 6.98], [0.73, 10.32, 4.38], [10.62, 4.49, 8.57], [1.32, 11.3, 8.71], [8.84, 13.58, 13.55], [12.35, 13.25, 8.05], [13.05, 4.06, 10.15], [11.12, 10.81, 13.15], [2.73, 9.22, 2.64], [1.42, 4.65, 4.28], [7.88, 9.72, 7.07], [9.14, 14.05, 3.59], [2.43, 3.32, 9.76], [2.55, 5.63, 11.49], [10.8, 2.36, 5.17], [3.26, 12.24, 5.64], [2.6, 10.48, 12.56], [8.92, 7.93, 11.24], [5.77, 7.12, 1.78], [0.24, 5.14, 6.92], [5.16, 13.97, 4.38], [4.76, 7.57, 13.4], [3.41, 1.45, 2.99], [2.59, 12.24, 1.17], [5.76, 4.52, 8.25], [0.38, 4.1, 13.69], [11.0, 9.98, 4.6], [3.58, 8.63, 8.09], [11.97, 5.77, 5.66], [9.86, 1.41, 10.41], [6.81, 14.16, 1.37], [6.78, 6.08, 11.97], [0.49, 13.75, 14.05], [12.97, 8.88, 2.89], [3.69, 5.12, 1.51]]}}, "density": {"method": "The volume that VASP's r²SCAN+rVV10 gave after the learned potential's quench.", "known_error": "It was about 4% under the measured density in 32 chalcogenide glasses and films.", "g_per_cm3": 4.88}, "thermal_conductivity": {"method": "Calculated by the harmonic theory of Allen and Feldman, in r²SCAN+rVV10 without spin, by our plane-wave PAW DFT code. That relaxed the cell's atoms again at its volume, to 0.003 eV/Å, and found its force constants by perturbation theory, at 300 eV and Γ. They were interpolated to 4×4×4 wavevectors, with the long-ranged forces of the Born charges. A mode's diffusivity sums its couplings to the others by the heat flux, and we gave that sum's delta function a Gaussian's standard deviation of 0.44 meV, which is four spacings of the lower half of the modes. The modes have Bose–Einstein statistics, and the structure is frozen at every temperature. Anharmonicity, the long free paths of sound waves, any electrons' heat and a film's interfaces are left out.", "known_error": "It usually reads low, and it failed its check on changes. For about 35 chalcogenide glasses and films at room temperature, it gave a median of about 0.75 of the measured value, and 0.6 to 1.15 for eight in ten. Most bulk selenides read about 0.7, as did Ge₂Sb₂Te₅, the best-measured film, while one laboratory's films and two Te-rich glasses mostly read high. It followed the changes among bulk Ge–Ga–Se glasses, but among like tellurides it did worse than assuming none. Other temperatures are unchecked, and many such glasses soften or crystallise below 600 K.", "at_300_k_w_per_m_k": 0.159, "along_x_y_and_z_at_300_k_w_per_m_k": [0.157, 0.161, 0.158], "by_temperature_w_per_m_k": {"100 K": 0.141, "150 K": 0.151, "200 K": 0.155, "250 K": 0.157, "300 K": 0.159, "400 K": 0.16, "500 K": 0.161, "600 K": 0.161}}, "dielectric_response": {"method": "Perturbation theory in r²SCAN+rVV10 by our DFT code, on one shifted k-point, with the ions' part from the harmonic modes at Γ. One soft mode can dominate that part in a cell.", "known_error": "These weren't checked against measurements, and defect levels in a quenched cell's gap can inflate them. In 99 chalcogenide cells the electronic constant was a median 6% above that of a method in VASP, and the static one 9%. In this cell, the program warned that the k-points may be too few for this response.", "electronic_dielectric_constant": 16.6, "static_dielectric_constant": 33.6, "mean_born_charges_e": {"Ge": 2.32, "S": -2.52, "Sb": 1.29}}, "run_times": ["r²SCAN+rVV10 relaxation, perturbation theory with a field and Allen–Feldman sums in our DFT code (100 atoms): 770 s on 16 vCPUs (AMD EPYC)."]}